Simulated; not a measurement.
{"formula": "Tl2Pb2InBr7", "space_group": "Imm2", "property": "electric field gradients and quadrupole couplings", "method": {"name": "r²SCAN+rVV10", "program": "dft", "known_error": "In our tests on 74 crystals, 83 quadrupole couplings of various elements lay typically 10% from the measured ones, and within 25% four times in five, though small ones can be far off."}, "notes": ["The gradients are for atoms at rest. Vzz is the tensor's principal value of largest size. A coupling is the size of eQVzz/h, for the isotope's tabulated quadrupole moment Q (Stone, IAEA, INDC(NDS)-0833, 2021). A site's number counts its element's sites in the structure's order.", "Spin–orbit coupling is left out, which can move the gradients at and beside Tl, Pb and In. In our tests it moved some heavy elements' by next to nothing, and Bi's in Bi₂Se₃ by over half.", "We haven't compared a gradient at Tl and Pb with measurement, so the known error doesn't cover it.", "The remaining notes are on the crystal's structure and ground state.", "Without spin–orbit coupling, the gap in r²SCAN+rVV10 of a halide of Tl or Pb is typically about 10% too narrow.", "With spin–orbit coupling a gap in r²SCAN+rVV10 is usually too narrow, so it needn't be nearer the real one than the gap without."], "caution": "Some of these results are doubtful; see the notes after them.", "values": {"sites": {"Tl": {"Vzz_1e21_V_per_m2": -1.49, "asymmetry": 0.74}, "Pb": {"Vzz_1e21_V_per_m2": -10.7, "asymmetry": 0.77}, "In": {"Vzz_1e21_V_per_m2": -2.63, "asymmetry": 0.5, "isotope": "115In", "quadrupole_coupling_size_MHz": 49.1, "highest_NQR_line_MHz": 8.01}, "Br1": {"Vzz_1e21_V_per_m2": 14.3, "asymmetry": 0.3, "Vzz_axis": "along b", "isotope": "79Br", "quadrupole_coupling_size_MHz": 107, "highest_NQR_line_MHz": 54.2}, "Br2": {"Vzz_1e21_V_per_m2": -13.0, "asymmetry": 0.9, "Vzz_axis": "at 85° to its shortest bond (to Pb)", "isotope": "79Br", "quadrupole_coupling_size_MHz": 97.3, "highest_NQR_line_MHz": 54.9}, "Br3": {"Vzz_1e21_V_per_m2": 6.68, "asymmetry": 0.35, "Vzz_axis": "along b (towards a neighbouring Pb)", "isotope": "79Br", "quadrupole_coupling_size_MHz": 49.9, "highest_NQR_line_MHz": 25.4}, "Br4": {"Vzz_1e21_V_per_m2": 14.3, "asymmetry": 0.16, "Vzz_axis": "towards a neighbouring Pb", "isotope": "79Br", "quadrupole_coupling_size_MHz": 107, "highest_NQR_line_MHz": 53.7}}}, "structure": {"cell": {"a": 5.12, "b": 26.04, "c": 6.812}, "sites": [["Tl", "4d", 0, 0.2977, 0], ["Pb", "4d", 0, 0.391, 0.5655], ["In", "2a", 0, 0, 0.5147], ["Br", "2b", 0, 0.5, 0.6932], ["Br", "4d", 0, 0.1259, 0.2782], ["Br", "4d", 0, 0.2777, 0.4708], ["Br", "4d", 0, 0.4199, 0.1646]], "relaxed_in": "r²SCAN+rVV10", "starting_structure": "a calculated one from the Alexandria database"}, "ground_state": {"method": "r²SCAN+rVV10", "program": "dft", "energy_above_hull_meV_per_atom": 109, "magnetic_order": "none"}, "notes_on_the_results": {"notes": ["By Löwdin's projections, Br1's p orbital along the axis of Vzz holds 1.69 electrons, and the two across it 1.85 each on average; Br2's p orbital along the axis of Vzz holds 1.89 electrons, and the two across it 1.75 each on average; Br4's p orbital along the axis of Vzz holds 1.69 electrons, and the two across it 1.85 each on average. These counts move charge from anions to cations, so they compare only between sites with like neighbours, and to about 0.03 electron. In our tests an imbalance of under 0.2 electron followed the gradient poorly.", "Where the asymmetry is near 1, Vzz's sign and axis say little.", "The remaining notes are on the crystal's structure and ground state.", "The crystal's relaxation moved far from the starting structure."]}, "run_times": {"this_property": ["r²SCAN+rVV10 single point with electric field gradients (12 atoms, 80 k-points): 86 s on 4 vCPUs (Intel Xeon).", "r²SCAN+rVV10 single point (12 atoms, 80 k-points): 78 s on 4 vCPUs (Intel Xeon).", "Together these used 11 vCPU-minutes."]}}